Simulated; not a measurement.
{"formula": "ZnUF6", "space_group": "C2/m", "property": "orbital make-up of the electronic states", "method": {"name": "r²SCAN+U (U = 1 eV on uranium), with Löwdin's projections of the states", "program": "dft", "known_error": "We haven't tested it with a U on an f shell, and without a U another choice of orbitals often changes a share by 10 to 60% of itself, and typically moves a centre by 0.1 eV, or by 0.3 for an early metal's d and 0.7 for a metal's p."}, "notes": ["The DFT code projects the states on free atoms' orbitals, made orthogonal by Löwdin's method, and our own script averages over energy, so counts and shares are approximate.", "A shell's centre is the mean energy of the middle 80% of its filled states, over all its element's atoms, and its marks are the means around their 10% and 90% points. Its count includes its share of the bonds, so a formally empty shell has one too.", "What a shell has below the lowest energy that is counted, as in the 2s bands of N, O and F, is left out, so its count can be short.", "In our tests against measurement (in arXiv:1505.05245 and arXiv:2007.11150), r²SCAN put the d states of Zn and Cd 1.6 to 3.2 eV too high.", "Energies are from the valence-band top, and states are counted down to −12 eV, or −17 for Zn 3d. A shell may have gaps between its marks, so its centre is a mean and needn't be a level. Weight in a distant band can pull a mark far out, and the centre too.", "The U lowers the filled states of the shell that it acts on and raises the empty ones, so these figures depend on its size.", "In reality the 5f states of U are much changed by spin–orbit coupling and by correlation, which are left out, so their figures are only a rough guide.", "The shares of the highest filled and the lowest empty state are means over any states that are degenerate with them. Those within 0.3 eV can differ, since a flatter band nearby can outweigh that state.", "The rest of the states lies in shells that aren't named, such as most elements' outer s, or in no orbital, as between the atoms. Most metals' empty p shells aren't projected on, so their neighbours' counts and shares take in part of that weight.", "The d shell of U is wide enough to take in part of the neighbours' states, so its weight in the filled states can be too high.", "The remaining notes are on the crystal's structure and ground state.", "The ground state's moments on uranium are the spins alone, without the orbital moments that spin–orbit coupling brings. The real moments on uranium, and their order, may be quite different, or they may vanish.", "In our tests on UO₂, CeO₂ and CeF₃, the gap in r²SCAN+U was about 1 to 3 eV too narrow (against the measured gaps in Chen and Kaltsoyannis, J. Phys. Chem. C 126, 11426, 2022; Lukens et al., Chemical Science, 2023; and Itoh et al., Journal of Luminescence, 2009).", "With spin–orbit coupling a gap in r²SCAN+U is usually too narrow, so it needn't be nearer the real one than the gap without.", "r²SCAN+U can choose the wrong magnetic order, or give one to a crystal that really has none."], "caution": "The crystal's structure or ground state is in some doubt; see the notes after the results.", "structure": {"cell": {"a": 9.845, "b": 5.903, "c": 5.759, "beta": 124.2}, "sites": [["Zn", "2a", 0, 0, 0], ["U", "2d", 0, 0.5, 0.5], ["F", "4i", 0.237, 0, 0.3308], ["F", "8j", 0.0505, 0.2417, 0.8115]], "relaxed_in": "r²SCAN+U (U = 1 eV on uranium)", "starting_structure": "a calculated one from the Alexandria database"}, "values": {"filled_shells": {"Zn 3d": {"electrons_per_atom": 9.9, "centre_eV": -5.15, "lower_mark_eV": -6.8, "upper_mark_eV": -3.2}, "U 6d": {"electrons_per_atom": 1.1, "centre_eV": -5.6, "lower_mark_eV": -7.2, "upper_mark_eV": -4.5}, "U 5f": {"electrons_per_atom": 2.6, "centre_eV": -1.14, "lower_mark_eV": -5.2, "upper_mark_eV": 0.0}, "F 2p": {"electrons_per_atom": 5.5, "centre_eV": -4.99, "lower_mark_eV": -6.8, "upper_mark_eV": -3.9}}, "shares_within_0.3_eV_of_the_valence_band_top_percent": {"U 5f": 93, "F 2p": 6, "the rest": 1}, "shares_within_0.3_eV_of_the_conduction_band_bottom_percent": {"U 5f": 90, "F 2p": 7, "the rest": 2}, "shares_of_the_highest_filled_state_percent": {"U 5f": 91, "F 2p": 8, "the rest": 1}, "shares_of_the_lowest_empty_state_percent": {"U 5f": 91, "F 2p": 4, "the rest": 5}, "other_spins_edge_below_the_valence_band_top_eV": 2.81, "other_spins_edge_above_the_conduction_band_bottom_eV": 0.77, "top_and_bottom_have_opposite_spins": false}, "ground_state": {"method": "r²SCAN+U", "program": "dft", "energy_above_hull_meV_per_atom": 63, "magnetic_order": "ferromagnetic", "kind_of_order_is_decided_in_this_method": false}, "notes_on_the_results": {"notes": ["The remaining notes are on the crystal's structure and ground state.", "The crystal's relaxation moved far from the starting structure.", "The crystal's relaxation began in space group Fm-3m with 8 atoms in the primitive cell, and didn't keep that symmetry.", "The magnetic order is undecided, since the lowest states are too close to rank with confidence.", "The gap depends on the order: in r²SCAN+U and on the same k-points, another state, with opposed spins and no net moment, has a gap that is 0.07 eV wider.", "The electrons with a U may settle in several states, and this is the lowest that a search found in this cell. An order of f orbitals can distort a crystal far more here than it really does."]}, "run_times": {"this_property": ["r²SCAN+U single point with density of states (8 atoms, 6×6×6 k-mesh, 12×12×12 k-mesh for the density of states, spin-polarised): 54 s on 16 vCPUs (Intel Xeon)."]}}